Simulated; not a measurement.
{"material": "amorphous SiO₂/largely crystalline HfO₂ with an oxide layer of 75% P and 25% In", "family": "dipole layers between amorphous silica and largely crystalline hafnia", "design": {"dopant": "P", "codopant": "In", "share": 25}, "added_cations_1e14_per_cm2": {"In": 1.81, "P": 5.44}, "method": "Learned potentials made this structure. NEP89 quenched the two films, and PET-MAD relaxed them, and then, with every mass set to 25 u, melted the middle of the stack at 5000 K, held it at 3200 K for 4.5 ps, cooled it to 1400 K in 9 ps and then to 100 K, and relaxed it. r²SCAN at 500 eV (PAW, Γ point, dipole correction) then relaxed it for up to 12 steps, towards 0.12 eV/Å. Atoms tagged 0 stayed where the potentials put them, and those tagged 2 moved as one body. The undoped stacks' and crystalline oxides' values were calculated beforehand in the DFT code, with the same PAW files. A threshold shift is the vacuum step of a blank, which is the same stack with a layer of HfO₂, less this stack's. In trials with P alone, no chain of bonds joined the silica to the hafnia in 3 of 16 cells. The shift of such a cell is that of two separate faces with the oxide between them, and not of a bonded gate stack.", "check_against_measurements": "This method missed its check: for six elements, differences between mean shifts were 0.32 V off, where 0.25 was allowed and predicting no change gives 0.44. That supports a large change's direction, and not its size. The other quantities are unchecked. No measured shift was compared for In. No measured shift was compared for P.", "limits": "There is no silicon channel, gate metal or fixed charge, and the layer was put at the interface by hand. The potentials have no explicit long-range electrostatics. PET-MAD's energies favour large dipoles more than r²SCAN's do, so it probably exaggerates differences between layers. The slab's free faces can set its gap. The melt's height is fixed by an assumed volume for each oxide, which the added thickness mostly repeats.", "note": "This is one small glass. Its step scatters from glass to glass by 0.6 to 1.2 V, depending on the layer, so only the mean of many is a prediction. A state's shares are as the DFT code divides it among the atoms, and another division would give other shares.", "zero_of_the_shifts": "The blank only adds HfO₂ to HfO₂, which should shift nothing, yet its vacuum step lies 0.26 ± 0.05 V from that of the stack with no layer, for an unknown cause. So the zero of these shifts is unsure by about that much, and those from the blank were mostly more negative than the measured ones.", "threshold_shift_of_all_cells_V": {"mean": -0.354, "standard_error": 0.098, "cells": 124, "mean_from_the_stack_with_no_layer": -0.081}, "r2SCAN": {"vacuum_step_hafnia_less_silica_eV": -0.994, "slab_gap_eV": 3.563, "highest_filled_state_shares": {"Si": 0.0, "O": 0.96, "Hf": 0.04, "P": 0.0, "In": 0.0}, "lowest_empty_state_shares": {"Si": 0.03, "O": 0.52, "Hf": 0.01, "P": 0.04, "In": 0.39}, "threshold_shift_V": -1.311, "largest_force_left_eV_per_angstrom": 0.278, "dopants": {"In": {"effective_coordination_number": 4.38, "oxygen_bond_angstrom": 2.083, "share_of_its_oxygens_on_Si": 0.33, "share_of_its_oxygens_on_Hf": 0.33}, "P": {"effective_coordination_number": 3.93, "oxygen_bond_angstrom": 1.537, "share_of_its_oxygens_on_Si": 0.29, "share_of_its_oxygens_on_Hf": 0.5}}, "Si_O_Si_bridges": 42, "oxygens_on_one_Si": 12, "O_O_bonds": 0}, "structure_from_the_learned_potentials": {"cell_angstrom": [10.5, 10.5, 30.0], "elements": "Si O Si Si Si O O Si O O Si O O O O O Si O Si O O O O Si O Si Si O O O O Si O O O Si Si Si O O O Si Si Si Si O Si O O O O O O Si O O Si O O O O O O O O O Si O O Si O O Hf Hf O O O O Hf O Hf O O O O O O O Hf O O O O Hf Hf O O O Hf Hf O O Hf Hf O O O Hf O O O O O O O Hf Hf O Hf O O O O O O O O Hf O Hf O Hf Hf O O Hf O Hf O Hf O Hf Hf O O P O O O P O O O O O P O P P O O In P O O In O O O O", "tags": "00010100000110000111010101100011010000111011011010101100001101001110101121222121112211121121222212212221221122112221221111221112121121122122111111111111111111111111111111", "positions_angstrom": [[4.517, 4.554, 6.156], [3.075, 4.313, 6.85], [4.161, 9.939, 6.174], [0.871, 9.325, 16.089], [8.043, 7.101, 6.239], [4.154, 0.53, 10.242], [4.951, 3.144, 5.5], [3.866, 0.668, 8.654], [1.1, 3.578, 8.516], [8.564, 9.489, 8.605], [5.426, 1.963, 6.517], [10.25, 10.427, 12.901], [8.706, 0.195, 10.834], [9.339, 2.092, 8.245], [1.422, 2.11, 6.409], [8.844, 5.83, 5.643], [1.598, 0.598, 6.99], [6.906, 6.497, 13.855], [3.687, 0.82, 11.76], [7.185, 8.481, 10.459], [9.036, 8.365, 6.301], [3.237, 4.909, 12.007], [6.899, 2.22, 7.083], [10.444, 7.474, 11.892], [2.257, 0.732, 8.468], [6.411, 7.105, 10.806], [8.596, 9.211, 10.158], [7.51, 6.721, 7.737], [4.508, 1.939, 7.871], [8.569, 0.456, 6.348], [5.736, 9.019, 14.15], [8.834, 0.506, 12.407], [5.689, 4.797, 7.263], [4.233, 6.978, 14.304], [2.621, 10.382, 5.954], [6.006, 6.187, 8.036], [9.541, 4.578, 6.358], [8.461, 1.982, 6.864], [5.358, 7.51, 11.978], [5.702, 6.312, 9.603], [9.867, 8.313, 10.618], [9.264, 9.726, 7.138], [3.865, 6.834, 15.875], [5.582, 7.439, 13.57], [1.624, 3.633, 6.964], [2.433, 10.496, 12.323], [1.226, 9.793, 13.162], [5.227, 0.574, 5.702], [7.495, 6.056, 11.379], [0.638, 4.596, 6.099], [0.348, 5.974, 11.42], [5.017, 7.252, 7.315], [8.623, 1.972, 12.987], [8.162, 6.113, 12.852], [9.304, 4.631, 7.992], [4.519, 5.859, 5.166], [5.155, 7.275, 5.688], [0.322, 10.137, 7.182], [1.503, 10.01, 14.739], [3.289, 2.393, 11.797], [6.736, 7.377, 5.304], [9.684, 0.174, 18.621], [4.384, 8.617, 5.267], [4.37, 9.854, 7.813], [3.639, 8.181, 16.713], [9.771, 3.686, 10.455], [10.302, 4.48, 11.775], [8.979, 3.137, 5.842], [8.736, 1.476, 16.674], [10.008, 3.449, 8.877], [2.732, 5.679, 16.1], [9.06, 4.734, 12.846], [3.727, 2.799, 23.314], [2.026, 6.339, 20.668], [8.97, 1.388, 22.829], [3.729, 1.426, 24.789], [1.98, 3.917, 23.012], [3.784, 1.959, 21.071], [0.228, 2.802, 23.31], [7.252, 2.477, 21.231], [5.612, 1.156, 20.518], [0.2, 5.297, 20.989], [5.475, 1.388, 22.828], [3.725, 6.686, 24.76], [0.284, 4.361, 14.944], [0.134, 0.051, 20.975], [7.464, 0.006, 20.442], [1.982, 9.173, 23.0], [5.183, 6.25, 20.837], [1.725, 1.76, 16.373], [7.227, 4.247, 24.833], [0.333, 7.805, 21.154], [3.724, 4.244, 24.835], [0.23, 8.056, 23.281], [5.475, 5.395, 24.398], [8.976, 3.914, 23.018], [7.122, 7.777, 21.022], [3.733, 9.482, 24.819], [8.98, 0.132, 24.406], [0.427, 9.146, 19.563], [5.475, 3.914, 23.022], [0.229, 4.247, 24.827], [7.23, 8.053, 23.285], [2.058, 3.728, 15.758], [0.226, 6.686, 24.752], [5.473, 6.642, 22.806], [0.314, 2.606, 21.11], [8.963, 6.502, 20.66], [5.484, 9.171, 23.003], [1.98, 6.646, 22.802], [3.343, 3.217, 17.319], [9.132, 8.109, 19.34], [7.224, 1.428, 24.79], [0.232, 9.484, 24.819], [0.229, 1.428, 24.78], [9.016, 1.231, 20.694], [3.731, 8.054, 23.282], [7.224, 6.687, 24.761], [7.298, 3.76, 19.524], [3.719, 7.676, 21.186], [8.966, 5.106, 19.181], [5.045, 0.422, 12.651], [8.971, 6.643, 22.803], [7.234, 9.483, 24.824], [4.978, 7.049, 18.865], [3.638, 5.104, 20.817], [9.763, 9.78, 16.234], [1.979, 5.395, 24.391], [7.043, 5.25, 20.862], [7.225, 2.8, 23.316], [8.966, 2.616, 19.264], [7.09, 8.859, 19.274], [8.977, 5.394, 24.393], [1.706, 2.143, 18.894], [7.137, 7.283, 17.823], [5.482, 0.132, 24.407], [1.983, 1.39, 22.827], [0.124, 3.932, 19.437], [8.98, 9.172, 23.001], [1.983, 0.132, 24.404], [2.375, 10.006, 20.012], [1.938, 1.265, 20.777], [3.442, 9.212, 18.465], [1.94, 7.704, 19.033], [0.968, 7.776, 15.795], [5.95, 6.358, 17.824], [3.554, 0.712, 17.856], [2.853, 3.342, 14.008], [5.301, 6.238, 16.434], [8.924, 0.097, 17.27], [0.137, 3.791, 17.22], [7.496, 10.131, 12.944], [6.177, 4.936, 18.268], [8.4, 4.022, 15.783], [1.439, 9.655, 17.577], [9.795, 4.564, 16.137], [1.156, 8.27, 12.601], [2.623, 1.89, 17.627], [6.143, 10.423, 13.64], [9.214, 7.343, 12.963], [7.601, 9.914, 17.538], [8.074, 2.21, 14.91], [2.651, 3.672, 12.496], [1.585, 5.22, 18.882], [9.68, 5.994, 16.598], [1.118, 6.542, 17.365], [5.216, 9.804, 19.418], [1.069, 3.554, 12.293], [6.333, 0.96, 14.718], [5.93, 2.348, 19.08]]}, "structure_after_r2SCAN": {"cell_angstrom": [10.5, 10.5, 30.0], "elements": "Si O Si Si Si O O Si O O Si O O O O O Si O Si O O O O Si O Si Si O O O O Si O O O Si Si Si O O O Si Si Si Si O Si O O O O O O Si O O Si O O O O O O O O O Si O O Si O O Hf Hf O O O O Hf O Hf O O O O O O O Hf O O O O Hf Hf O O O Hf Hf O O Hf Hf O O O Hf O O O O O O O Hf Hf O Hf O O O O O O O O Hf O Hf O Hf Hf O O Hf O Hf O Hf O Hf Hf O O P O O O P O O O O O P O P P O O In P O O In O O O O", "tags": "00010100000110000111010101100011010000111011011010101100001101001110101121222121112211121121222212212221221122112221221111221112121121122122111111111111111111111111111111", "positions_angstrom": [[4.517, 4.554, 6.156], [3.075, 4.313, 6.85], [4.161, 9.939, 6.174], [1.071, 8.773, 16.081], [8.043, 7.101, 6.239], [4.184, 0.425, 10.225], [4.951, 3.144, 5.5], [3.866, 0.668, 8.654], [1.1, 3.578, 8.516], [8.564, 9.489, 8.605], [5.426, 1.963, 6.517], [10.355, 10.245, 12.983], [8.757, 0.023, 10.945], [9.339, 2.092, 8.245], [1.422, 2.11, 6.409], [8.844, 5.83, 5.643], [1.598, 0.598, 6.99], [7.125, 6.373, 13.875], [3.789, 0.679, 11.771], [7.238, 8.354, 10.466], [9.036, 8.365, 6.301], [3.384, 4.717, 12.345], [6.899, 2.22, 7.083], [10.556, 7.359, 11.755], [2.257, 0.732, 8.468], [6.507, 6.959, 10.828], [8.636, 9.107, 10.144], [7.51, 6.721, 7.737], [4.508, 1.939, 7.871], [8.569, 0.456, 6.348], [5.706, 8.778, 14.15], [8.906, 0.288, 12.526], [5.689, 4.797, 7.263], [4.516, 6.508, 14.411], [2.621, 10.382, 5.954], [6.006, 6.187, 8.036], [9.541, 4.578, 6.358], [8.461, 1.982, 6.864], [5.46, 7.274, 12.03], [5.748, 6.229, 9.613], [9.923, 8.176, 10.493], [9.264, 9.726, 7.138], [4.083, 6.216, 15.932], [5.718, 7.179, 13.616], [1.624, 3.633, 6.964], [2.543, 10.4, 12.412], [1.339, 9.591, 13.165], [5.227, 0.574, 5.702], [7.624, 5.922, 11.368], [0.638, 4.596, 6.099], [0.472, 5.85, 11.32], [5.017, 7.252, 7.315], [8.65, 1.726, 13.162], [8.333, 6.003, 12.827], [9.304, 4.631, 7.992], [4.519, 5.859, 5.166], [5.155, 7.275, 5.688], [0.322, 10.137, 7.182], [1.633, 9.547, 14.746], [3.422, 2.264, 11.766], [6.736, 7.377, 5.304], [9.895, -0.431, 18.638], [4.384, 8.617, 5.267], [4.37, 9.854, 7.813], [3.854, 7.547, 16.781], [9.799, 3.606, 10.461], [10.434, 4.372, 11.751], [8.979, 3.137, 5.842], [8.913, 0.865, 16.689], [10.008, 3.449, 8.877], [2.913, 5.084, 16.06], [9.241, 4.641, 12.861], [3.999, 2.08, 23.336], [2.326, 5.704, 20.675], [9.242, 0.669, 22.85], [4.001, 0.708, 24.81], [2.252, 3.198, 23.034], [4.041, 1.347, 21.112], [0.5, 2.083, 23.331], [7.528, 1.814, 21.252], [5.865, 0.563, 20.533], [0.486, 4.637, 21.01], [5.748, 0.669, 22.85], [3.997, 5.967, 24.781], [0.306, 3.787, 14.976], [0.388, -0.593, 20.991], [7.707, -0.643, 20.454], [2.254, 8.454, 23.022], [5.517, 5.6, 20.812], [1.896, 1.195, 16.422], [7.5, 3.528, 24.854], [0.594, 7.145, 21.159], [3.996, 3.525, 24.856], [0.502, 7.338, 23.302], [5.748, 4.676, 24.42], [9.248, 3.195, 23.039], [7.361, 7.104, 21.016], [4.005, 8.764, 24.84], [9.252, -0.587, 24.428], [0.652, 8.517, 19.586], [5.747, 3.196, 23.044], [0.501, 3.528, 24.849], [7.502, 7.334, 23.306], [2.107, 3.164, 15.829], [0.499, 5.968, 24.774], [5.745, 5.923, 22.828], [0.575, 1.95, 21.133], [9.243, 5.866, 20.696], [5.757, 8.452, 23.025], [2.252, 5.927, 22.824], [3.55, 2.656, 17.289], [9.359, 7.493, 19.375], [7.497, 0.71, 24.811], [0.504, 8.765, 24.84], [0.501, 0.709, 24.801], [9.268, 0.576, 20.702], [4.004, 7.335, 23.304], [7.497, 5.968, 24.782], [7.569, 3.161, 19.634], [4.012, 7.009, 21.203], [9.201, 4.501, 19.209], [5.173, 0.222, 12.609], [9.244, 5.924, 22.824], [7.506, 8.764, 24.845], [5.316, 6.774, 18.91], [3.941, 4.489, 20.744], [9.955, 9.172, 16.26], [2.251, 4.676, 24.412], [7.39, 4.568, 21.055], [7.497, 2.081, 23.337], [9.223, 2.012, 19.314], [7.281, 8.234, 19.294], [9.249, 4.675, 24.415], [1.97, 1.584, 18.925], [7.419, 6.626, 17.768], [5.754, -0.587, 24.429], [2.255, 0.671, 22.848], [0.389, 3.321, 19.464], [9.252, 8.453, 23.023], [2.255, -0.586, 24.426], [2.618, 9.404, 20.018], [2.196, 0.646, 20.801], [3.703, 8.645, 18.497], [2.208, 7.117, 19.063], [1.218, 7.235, 15.74], [6.155, 5.851, 17.926], [3.774, 0.145, 17.834], [2.798, 2.856, 14.019], [5.449, 5.526, 16.599], [9.122, -0.511, 17.293], [0.313, 3.241, 17.25], [7.577, 9.87, 13.067], [6.222, 4.558, 18.732], [8.483, 3.565, 16.042], [1.654, 9.054, 17.579], [9.93, 4.063, 16.23], [1.294, 8.157, 12.406], [2.854, 1.331, 17.634], [6.18, 10.172, 13.672], [9.367, 7.251, 12.87], [7.803, 9.293, 17.566], [8.074, 1.804, 15.103], [2.739, 3.441, 12.584], [1.806, 4.647, 18.86], [9.923, 5.497, 16.676], [1.377, 6.048, 17.369], [5.444, 9.308, 19.446], [1.188, 3.413, 12.212], [6.302, 0.676, 14.792], [6.195, 1.788, 19.108]]}, "run_times": ["melt and quench of 2 cells with the learned potential PET-MAD, 64 runs (170 atoms): 2,141 to 4,055 s each on 4 vCPUs (AMD EPYC, Intel Xeon).", "r²SCAN relaxation, 128 runs (170 atoms): 120 to 1,456 s each on 16 vCPUs (AMD EPYC, Intel Xeon).", "HSE06 single point, 4 runs (170 atoms): 403 to 1,291 s each on 16 vCPUs (AMD EPYC, Intel Xeon)."]}